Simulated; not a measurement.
{"reaction": "[B(C₂H₄NO₂)(OH)₂] + C₂H₅NO₂ ⇌ [B(C₂H₄NO₂)(C₂H₅NO₂)(OH)₂]", "what": "Exchange of hydroxide, oxide or water for C₂H₅NO₂, to give B(III) with 2 × glycinate, at a net charge of 0", "ligand": {"name": "glycinate", "as_a_neutral_molecule": "C₂H₅NO₂", "SMILES_without_its_movable_protons,_and_with_its_donors_numbered": "[NH2:1]CC([O-:2])=[O:3]"}, "about": "An equilibrium in water at 25 °C and infinite dilution, of the sort that decides what wet etches, cleans and polishes dissolve and keep in solution. A complex here has one central atom, and is given in its lowest form found, with whatever number of bound waters that has. Ions and ligands are crossed to fill series, so many of these species would really precipitate, polymerise or react further, or form too slowly to be seen, and none of that is considered.", "series": ["Exchange of hydroxide, oxide or water for C₂H₅NO₂, to give M(III) with 2 × glycinate, at a net charge of 0", "Exchange of hydroxide, oxide or water for L, with a charge of 0, to give B(III) with 2 × L, at a net charge of 0", "Exchange of hydroxide, oxide or water for C₂H₅NO₂, to give B(III) with n × glycinate, at a net charge of 0", "Exchange of hydroxide, oxide or water for C₂H₅NO₂, to give B(III) with 2 × glycinate, at a net charge of q"], "method": {"solvent": "There are two models of the water, both inside a continuum. The fuller one gives each solute 12 explicit outer waters, beyond any that are bound to its centre. The other has no outer waters. The continuum has no hydrogen bonds, and hydrates small or highly charged ions too weakly, so without outer waters a reaction that neutralises charge is often too favourable by many powers of ten.", "structures": "The learned potential OrbMol-v2, with a cheap continuum and corrections from DFT, searched the number of bound waters, the donors, the protons' places, the shape and the conformation. The lowest forms were then relaxed in B3LYP-D4 by PySCF, in C-PCM water with SMD's radii, with def2-SVP on H to F, def2-TZVP on heavier atoms (less the main groups' f functions), and diffuse functions on N, chalcogens and halogens. They were ranked by their free energy in ωB97M-V, the main method, less 8 kJ/mol for each bound water, which is our estimate of its gain from outer waters. The lowest was given outer waters, as were any close second and any likely form with one or two more bound waters, which may last only among outer ones. The lowest of those was then taken, by that method and the potential's vibrations, or by DFT's own where those were in doubt. It's used in every method. The model with no outer waters uses the form from which that cluster was begun, which needn't be its own lowest. Except under its clusters, a species is described below as it is with no outer waters.", "outer_waters": "The learned potential searched about 250 arrangements of the outer waters on that form, and B3LYP-D4 relaxed the whole of the likeliest cluster in which the solute keeps its protons and ligands. Its vibrations are from one-sided differences of DFT's forces, less the potential's estimate of their anharmonic error. A solute X has the chemical potential of X(H₂O)₁₂, less that of (H₂O)₁₂ at a twelfth of the liquid's concentration. One minimum so stands for the liquid's many arrangements. Bound waters may come off as it relaxes, which leaves more than 12 outer ones, and those further ones are subtracted at water's own chemical potential. The solute's conformation isn't searched again among the waters, so it may keep an inner hydrogen bond that they would really open. A free ligand, or an ion with only water's ligands, usually has the mean of two or three independent searches. Any CCSD(T) value with outer waters is ωB97M-V's, plus what CCSD(T) changes in the reaction without them, in which each proton is for this counted as H₃O⁺ less H₂O. There is none if a species has another form among the waters.", "free_energies": "All methods share the terms for nuclear motion: a rigid rotor with B3LYP-D4's unscaled harmonic vibrations, from differences of its forces, with Grimme's free-rotor entropy for modes under about 100 cm⁻¹. Small imaginary wavenumbers, which waters' nearly free turns often give, count as real. The terms include the spin's multiplicity and the symmetry number, which for a complex and its clusters is that of its donors on the nearest ideal polyhedron, halved if it's chiral and its ligand isn't. A linear complex has the whole molecule's, if that is larger. Other forms, conformers and orbital degeneracy aren't counted. Solutes are at 1 mol/L, and water is the pure liquid.", "energies": "Final energies are single points by PySCF, in the def2-TZVPD basis with density fitting, in SMD's continuum of water at 25 °C, with SMD18's radii for Br and I and at least 2 Å for each metal. Elements past Kr have def2's scalar-relativistic core potentials, and there is no other relativity, no spin–orbit coupling and no counterpoise correction. The second continuum is C-PCM, with 1.2 times the van der Waals radii (1.32 Å for H, and at least 2.4 Å for metals) and no surface tensions. The values in a vacuum are on the same structures. There most ions with two or more negative charges don't bind their last electrons, which only the basis holds in. CCSD(T) is a composite estimate of its basis limit in a vacuum, with ωB97M-V's solvation energy added: Hartree–Fock in quadruple zeta, MP2's correlation extrapolated from triple and quadruple zeta (both by PySCF), and Psi4's DLPNO-CCSD(T) less its local MP2 in triple zeta, with its normal cut-offs, but for a tight one on pairs and looser ones on triples. The bases are jun-cc-pV(n+d)Z for H, B to F and Al to Cl, cc-pwCVnZ for the d block, and aug-cc-pwCVnZ less its highest diffuse shell for the heavier p block, with core potentials from Cu on. The d block's outer cores and the heavier p block's d shells are correlated, and other cores are frozen. On 14 small reactions of ours, the local approximation was 0.014 eV (0.6% of their mean size) from canonical CCSD(T) on average, and at most 0.04 eV (3%), and bound every complex a little too weakly.", "water": "With outer waters, a water molecule's chemical potential is the step from (H₂O)₁₂ to (H₂O)₁₃, by the means of about 16 searches of each. Without them, it's that of one molecule in the continuum, at 55.34 mol/L.", "properties": "Charges, spins and Wiberg's bond orders are of ωB97M-V's orbitals in SMD, in intrinsic atomic orbitals that are built on the free atoms' Hartree–Fock orbitals. The frontier levels are that calculation's too, where the lowest empty one is often a diffuse state, and the dipole is about the centre of mass.", "tests": "Of 464 species that were searched again with twice the starts, 13 came out over 14 kJ/mol lower with outer waters, which is 2.5 powers of ten in a constant, and 13 as much higher. The largest fall was 25 kJ/mol. Of 925 searches of outer waters on ions that had several, 1 ended over 25 kJ/mol above their middle one, or the lower of two. Such a stray is left out, but wouldn't be noticed in a complex with a ligand, which nearly always has only one. In 189 reactions with no outer waters, ωB97M-V/def2-QZVPPD was 2.9 kJ/mol from the main method on average (4.2% of their free energies' mean size). In 189 reactions with no outer waters, ωB97M-V by Psi4 was 0.9 kJ/mol from the main method on average (1.3% of their free energies' mean size).", "runs": "The runs below include those on rival forms, whose warnings needn't apply to the forms that are used."}, "results": [{"model": "with 12 outer waters", "equation": "[B(C₂H₄NO₂)(OH)₂] + C₂H₅NO₂ ⇌ [B(C₂H₄NO₂)(C₂H₅NO₂)(OH)₂]", "known_error": "We found too few measured constants of this sort to check it. As a rough guide, this is the check of our binding constants. Against 553 binding constants that were measured, or follow from measured constants, ωB97M-V's values with 12 outer waters were 2.5 powers of ten off on average (50% of their mean size), with a mean error of +1.8.", "scatter": "Independent searches of one solute's outer waters scatter by about 6 kJ/mol, which here is a standard deviation of about 1.5 in the value.", "log₁₀ K of exchange": {"ωB97M-V": -1.8, "PBE0-D3(BJ)": -3.1, "r²SCAN-D4": -2.1, "CCSD(T)": -2.2}, "agreement": "The 4 methods agree in sign, and span 1.3, or 72% of ωB97M-V's value. They share the structures and the model of the water, whose errors aren't in that spread."}, {"model": "with no outer waters", "equation": "[B(C₂H₄NO₂)(OH)₂] + C₂H₅NO₂ ⇌ [B(C₂H₄NO₂)(C₂H₅NO₂)(OH)₂]", "known_error": "We found too few measured constants of this sort to check it. As a rough guide, this is the check of our binding constants. Against 553 binding constants that were measured, or follow from measured constants, ωB97M-V's values with no outer waters were 9.3 powers of ten off on average (185% of their mean size), with a mean error of +9.3.", "log₁₀ K of exchange": {"ωB97M-V": -4.8, "PBE0-D3(BJ)": -5.5, "r²SCAN-D4": -4.4, "LC-ωPBE-D3(BJ)": -6.0, "CCSD(T)": -5.3}, "agreement": "The 5 methods agree in sign, and span 1.6, or 33% of ωB97M-V's value. They share the structures and the model of the water, whose errors aren't in that spread.", "in_another_continuum": {"ωB97M-V in C-PCM": -4.3}}], "free_energy's_parts_kJ_per_mol": {"ωB97M-V energy in a vacuum": -143.0, "ωB97M-V SMD solvation": 115.7, "B3LYP-D4 nuclear motion, with spin and symmetry": 54.7, "total with no outer waters": 27.4, "ωB97M-V change to the model with outer waters": -17.3, "total with 12 outer waters": 10.1}, "species": [{"species": "[B(C₂H₄NO₂)(OH)₂]", "spin": "singlet", "coordination_number": 4, "shape": "tetrahedral", "bonds_to_the_centre": [{"donor": "carboxyl O of C₂H₄NO₂", "B3LYP-D4_lengths_Å": [1.524], "ωB97M-V_bond_orders": [0.65]}, {"donor": "amine N of C₂H₄NO₂", "B3LYP-D4_lengths_Å": [1.637], "ωB97M-V_bond_orders": [0.58]}, {"donor": "OH", "B3LYP-D4_lengths_Å": [1.423, 1.428], "ωB97M-V_bond_orders": [0.89, 0.88]}], "ωB97M-V_charges_e": {"B": 0.91, "C₂H₄NO₂": -0.12, "OH, on average": -0.4}, "most_positive_proton": {"on": "O", "ωB97M-V_charge_e": 0.404, "B3LYP-D4_bond_length_Å": 0.967}, "ωB97M-V_levels_eV": {"highest filled": -10.621, "lowest empty": 0.705}, "ωB97M-V_dipole_D": 9.89, "ωB97M-V_SMD_solvation_energy_kJ_per_mol": -114.6, "CCSD_T1_diagnostic": 0.0135, "B3LYP-D4_zero_point_energy_kJ_per_mol": 274.9, "symmetry_number": 1, "searched": {"relaxations by the learned potential": 176, "constitutions ranked by DFT": 12, "forms that DFT began to relax": 9}, "other_forms": [{"form": "[B(C₂H₅NO₂)(OH)₃]", "spin": "singlet", "shape": "tetrahedral", "donors": {"carboxyl O of C₂H₅NO₂": 1, "OH": 3}, "the_ligands'_movable_protons_are_on": {"amine N": 1}, "free_energy_above_it_with_no_outer_waters_kJ_per_mol": {"ωB97M-V": 24.0, "PBE0-D3(BJ)": 28.4, "r²SCAN-D4": 18.4, "LC-ωPBE-D3(BJ)": 30.2}}], "its_clusters_with_outer_waters": [{"hydrogen_bonds_given_to_the_outer_waters": 3, "hydrogen_bonds_taken_from_them": 5, "ωB97M-V_charge_on_them_e": -0.09, "B3LYP-D4_bonds_to_the_centre_Å": {"carboxyl O of C₂H₄NO₂": [1.521], "amine N of C₂H₄NO₂": [1.616], "OH": [1.431, 1.44]}, "ωB97M-V_chemical_potential_less_that_with_no_outer_waters_kJ_per_mol": 7.9}]}, {"species": "C₂H₅NO₂", "spin": "singlet", "the_ligands'_movable_protons_are_on": {"amine N": 1}, "most_positive_proton": {"on": "N", "ωB97M-V_charge_e": 0.39, "B3LYP-D4_bond_length_Å": 1.029}, "ωB97M-V_most_negative_donor's_charge_e": -0.76, "ωB97M-V_levels_eV": {"highest filled": -9.966, "lowest empty": 1.012}, "ωB97M-V_dipole_D": 15.44, "ωB97M-V_SMD_solvation_energy_kJ_per_mol": -195.6, "CCSD_T1_diagnostic": 0.016, "B3LYP-D4_zero_point_energy_kJ_per_mol": 213.5, "symmetry_number": 1, "searched": {"relaxations by the learned potential": 264, "constitutions ranked by DFT": 4, "forms that DFT began to relax": 11}, "its_clusters_with_outer_waters": [{"hydrogen_bonds_given_to_the_outer_waters": 3, "hydrogen_bonds_taken_from_them": 3, "ωB97M-V_charge_on_them_e": -0.06, "ωB97M-V_chemical_potential_less_that_with_no_outer_waters_kJ_per_mol": -8.4}, {"hydrogen_bonds_given_to_the_outer_waters": 2, "hydrogen_bonds_taken_from_them": 3, "ωB97M-V_charge_on_them_e": -0.11, "ωB97M-V_chemical_potential_less_that_with_no_outer_waters_kJ_per_mol": -5.4}, {"hydrogen_bonds_given_to_the_outer_waters": 3, "hydrogen_bonds_taken_from_them": 5, "ωB97M-V_charge_on_them_e": -0.12, "ωB97M-V_chemical_potential_less_that_with_no_outer_waters_kJ_per_mol": -6.4}]}, {"species": "[B(C₂H₄NO₂)(C₂H₅NO₂)(OH)₂]", "spin": "singlet", "coordination_number": 4, "shape": "tetrahedral", "bonds_to_the_centre": [{"donor": "carboxyl O of C₂H₅NO₂", "B3LYP-D4_lengths_Å": [1.542], "ωB97M-V_bond_orders": [0.62]}, {"donor": "amine N of C₂H₄NO₂", "B3LYP-D4_lengths_Å": [1.62], "ωB97M-V_bond_orders": [0.61]}, {"donor": "OH", "B3LYP-D4_lengths_Å": [1.424, 1.424], "ωB97M-V_bond_orders": [0.89, 0.9]}], "ωB97M-V_charges_e": {"B": 0.88, "C₂H₅NO₂": 0.41, "C₂H₄NO₂": -0.49, "OH, on average": -0.4}, "the_ligands'_movable_protons_are_on": {"amine N": 1}, "most_positive_proton": {"on": "O", "ωB97M-V_charge_e": 0.402, "B3LYP-D4_bond_length_Å": 0.967}, "ωB97M-V_levels_eV": {"highest filled": -10.063, "lowest empty": 0.749}, "ωB97M-V_dipole_D": 9.21, "ωB97M-V_SMD_solvation_energy_kJ_per_mol": -194.5, "CCSD_T1_diagnostic": 0.0143, "B3LYP-D4_zero_point_energy_kJ_per_mol": 495.2, "symmetry_number": 1, "searched": {"relaxations by the learned potential": 264, "constitutions ranked by DFT": 20, "forms that DFT began to relax": 9}, "other_forms": [{"form": "[B(C₂H₄NO₂)₂(OH)]", "spin": "singlet", "shape": "tetrahedral", "donors": {"amine N of C₂H₄NO₂": 2, "carboxyl O of C₂H₄NO₂": 1, "OH": 1}, "free_energy_above_it_with_no_outer_waters_kJ_per_mol": {"ωB97M-V": 3.5, "PBE0-D3(BJ)": -4.6, "r²SCAN-D4": 7.5, "LC-ωPBE-D3(BJ)": -6.5}}], "B3LYP-D4_harmonic_wavenumbers_cm⁻¹": "26 70 81 110 129 137 194 196 206 222 256 302 336 352 401 433 474 491 505 543 571 603 616 694 732 770 842 905 914 922 952 995 1046 1054 1062 1112 1117 1130 1170 1229 1247 1330 1351 1357 1367 1393 1437 1440 1458 1514 1551 1586 1592 1615 1710 2980 3085 3104 3172 3172 3426 3448 3500 3504 3719 3825", "B3LYP-D4_atoms_Å": "B 0.000 0.000 0.000; N 2.144 3.136 1.644; C 2.568 2.882 0.245; C 1.862 1.692 -0.381; O 0.846 1.252 0.307; O 2.254 1.240 -1.451; H 2.347 2.311 2.268; H 2.637 3.953 2.025; H 2.358 3.775 -0.359; H 3.650 2.701 0.235; N 0.788 -1.195 0.760; C 1.186 -0.938 2.169; C 2.489 -0.126 2.211; O 2.578 0.785 3.087; O 3.369 -0.421 1.370; H 0.183 -2.022 0.714; H 1.636 -1.439 0.232; H 1.366 -1.899 2.674; H 0.374 -0.414 2.684; O -1.252 0.120 0.668; O -0.101 -0.271 -1.394; H 0.725 -0.037 -1.850; H -1.855 0.696 0.179; H 1.136 3.329 1.704", "its_clusters_with_outer_waters": [{"hydrogen_bonds_given_to_the_outer_waters": 4, "hydrogen_bonds_taken_from_them": 4, "ωB97M-V_charge_on_them_e": -0.07, "B3LYP-D4_bonds_to_the_centre_Å": {"carboxyl O of C₂H₅NO₂": [1.527], "amine N of C₂H₄NO₂": [1.612], "OH": [1.424, 1.433]}, "ωB97M-V_chemical_potential_less_that_with_no_outer_waters_kJ_per_mol": -16.2}], "the_first_cluster's_B3LYP-D4_atoms_Å": "B 0.000 0.000 0.000; N 1.837 3.306 1.612; C 2.604 2.799 0.456; C 1.969 1.582 -0.191; O 0.839 1.227 0.349; O 2.520 1.020 -1.132; H 1.684 2.557 2.307; H 2.382 4.051 2.103; H 2.694 3.596 -0.295; H 3.615 2.524 0.788; N 0.576 -1.174 0.942; C 0.687 -0.847 2.384; C 1.969 -0.054 2.662; O 1.887 0.916 3.484; O 3.011 -0.408 2.075; H -0.072 -1.974 0.802; H 1.496 -1.484 0.608; H 0.741 -1.781 2.965; H -0.203 -0.294 2.697; O -1.340 0.235 0.420; O 0.108 -0.372 -1.380; H 1.006 -0.223 -1.719; H -1.916 0.519 -0.325; H 0.905 3.678 1.318; O -5.365 1.155 -0.314; H -5.132 1.489 0.591; H -5.932 1.841 -0.698; O -3.018 0.869 -1.677; H -3.898 0.944 -1.230; H -2.929 -0.055 -1.987; O -0.438 1.897 4.431; H -0.202 2.748 4.830; H 0.421 1.518 4.102; O 3.644 4.828 3.151; H 3.862 3.968 3.594; H 3.291 5.395 3.853; O -1.239 3.040 -1.886; H -1.071 3.366 -0.973; H -1.844 2.274 -1.789; O -0.727 4.045 0.684; H -1.248 3.434 1.275; H -1.085 4.932 0.836; O -2.067 -1.776 -2.125; H -2.015 -2.249 -2.969; H -1.197 -1.315 -2.018; O -1.469 -3.155 0.271; H -1.737 -2.780 -0.598; H -1.177 -4.058 0.074; O 4.093 2.333 4.178; H 3.324 1.771 3.892; H 4.871 1.916 3.779; O -1.952 2.181 2.173; H -1.430 2.081 3.009; H -1.683 1.423 1.590; O -4.659 1.972 2.204; H -3.674 2.084 2.247; H -5.024 2.839 2.441; O -2.509 5.013 -3.303; H -2.076 4.298 -2.772; H -3.372 5.142 -2.883"}], "run_times": ["a search by a learned potential (OrbMol-v2, with a cheap continuum), with single points and forces by B3LYP-D4 in C-PCM water in PySCF (17 atoms): 292 s on 8 vCPUs (AMD EPYC).", "relaxation of the likeliest forms by B3LYP-D4 in C-PCM water, in PySCF, 2 runs (17 to 24 atoms): 280 to 582 s each on 8 vCPUs (AMD EPYC).", "a search by a learned potential (OrbMol-v2, with a cheap continuum), with single points by B3LYP-D4 in C-PCM water in PySCF, 3 runs (3 to 10 atoms): 18 to 89 s each on 8 vCPUs (AMD EPYC, Intel Xeon).", "relaxation of the likeliest forms by B3LYP-D4 in C-PCM water, in PySCF, 3 runs (3 to 10 atoms): 17 to 198 s each on 4 vCPUs (AMD EPYC).", "vibrations by B3LYP-D4 in C-PCM water, in PySCF, 3 runs (3 to 14 atoms): 5 to 290 s each on 4 vCPUs (AMD EPYC).", "def2-TZVPD single points in PySCF, in four functionals in SMD water, and in ωB97M-V also in C-PCM and a vacuum, 10 runs (3 to 24 atoms): 11 to 1,194 s each on 4 vCPUs (AMD EPYC, Intel Xeon).", "vibrations by B3LYP-D4 in C-PCM water, in PySCF, 3 runs (17 to 24 atoms): 149 to 578 s each on 16 vCPUs (AMD EPYC).", "a search of outer waters by a learned potential (OrbMol-v2, with a cheap continuum), 5 runs (46 to 60 atoms): 661 to 1,364 s each on 32 vCPUs (AMD EPYC, Intel Xeon).", "relaxation with outer waters by B3LYP-D4 in C-PCM water, in PySCF, 5 runs (46 to 60 atoms): 357 to 1,471 s each on 16 vCPUs (AMD EPYC).", "vibrations with outer waters by B3LYP-D4 in C-PCM water, in PySCF, 8 runs (46 to 60 atoms): 1,243 to 2,163 s each on 32 vCPUs (AMD EPYC, Intel Xeon).", "def2-TZVPD single points in PySCF, in three functionals in SMD water, 4 runs (46 to 50 atoms): 569 to 1,099 s each on 16 vCPUs (AMD EPYC, Intel Xeon).", "a search by a learned potential (OrbMol-v2, with a cheap continuum), with single points and forces by B3LYP-D4 in C-PCM water in PySCF (27 atoms): 574 s on 16 vCPUs (AMD EPYC).", "def2-TZVPD single points in PySCF, in three functionals in SMD water (60 atoms): 1,315 s on 32 vCPUs (AMD EPYC)."]}